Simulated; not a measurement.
{"formula": "In2TeSe2", "space_group": "I4_1md", "property": "Seebeck coefficient against doping and temperature", "of": {"carriers": "electrons"}, "method": {"name": "Boltzmann equation at a constant relaxation time, on r²SCAN's bands with spin–orbit coupling and without rVV10", "program": "The DFT code and BoltzTraP2 26.3.1"}, "notes": ["BoltzTraP2 interpolated the bands from 43 k-points that symmetry leaves distinct, and misses further points near the edges by about 2 meV.", "Each mass is that of one parabolic band with as many electrons and the same conductivity or Seebeck coefficient.", "The values without an axis are for grains of all orientations side by side.", "While one sign of carrier conducts, the coefficient depends on how the relaxation time changes with energy, and not on its length. The second set of values has scattering in proportion to the density of states, which in doped crystals missed measurements by more, nearly always falling short, and sometimes had the wrong sign.", "Doping only moves the Fermi level in the static crystal's bands, which is crude at 10²¹ per cm³. Phonon drag and polarons are left out, and whether the crystal can be so doped or so heated isn't calculated.", "The remaining notes are on the crystal's structure and ground state.", "The gap in r²SCAN+rVV10 is typically 20 to 30% too narrow, by our tests.", "With spin–orbit coupling a gap in r²SCAN+rVV10 is usually too narrow, so it needn't be nearer the real one than the gap without."], "caution": "Some of these results are doubtful; see the notes after them.", "structure": {"cell": {"a": 7.698, "c": 11.441}, "sites": [["In", "8b", 0, 0.2301, 0], ["Te", "4a", 0, 0, 0.5944], ["Se", "8b", 0, 0.2458, 0.2265]], "relaxed_in": "r²SCAN+rVV10", "starting_structure": "a calculated one, made by putting other elements into a structure from the Materials Project or the Crystallography Open Database and relaxing it with the learned potential PET-OMat"}, "values": {"net_doping_per_cm3": [1e+18, 1e+19, 1e+20, 1e+21], "seebeck_coefficient_microvolt_per_K": {"300 K": [-290, -119, -34, null], "600 K": [-384, -198, -85, null], "900 K": [-457, -268, -138, null]}, "seebeck_coefficient_with_scattering_by_density_of_states_microvolt_per_K": {"300 K": [-241, -79, -2, null], "600 K": [-326, -141, -7, null], "900 K": [-380, -189, -31, null]}, "seebeck_coefficient_by_axis_microvolt_per_K": {"a": {"300 K": [-292, -119, -34, null], "600 K": [-384, -197, -82, null], "900 K": [-456, -266, -134, null]}, "c": {"300 K": [-288, -119, -36, null], "600 K": [-384, -198, -90, null], "900 K": [-461, -272, -147, null]}}, "conductivity_over_relaxation_time_1e18_per_ohm_m_s": {"300 K": [0.13, 1.2, 9.3, null], "600 K": [0.12, 1.1, 8.7, null], "900 K": [0.1, 0.99, 7.6, null]}, "conductivity_over_relaxation_time_by_axis_1e18_per_ohm_m_s": {"a": {"300 K": [0.13, 1.2, 9.3, null], "600 K": [0.12, 1.1, 8.7, null], "900 K": [0.1, 0.99, 7.5, null]}, "c": {"300 K": [0.13, 1.2, 9.4, null], "600 K": [0.12, 1.1, 8.9, null], "900 K": [0.1, 1.0, 7.9, null]}}, "undoped_seebeck_coefficient_microvolt_per_K": {"900 K": -834}, "undoped_seebeck_coefficient_with_scattering_by_density_of_states_microvolt_per_K": {"900 K": -920}, "undoped_seebeck_coefficient_by_axis_microvolt_per_K": {"a": {"900 K": -818}, "c": {"900 K": -865}}, "undoped_conductivity_over_relaxation_time_1e18_per_ohm_m_s": {"900 K": 0.00017}, "undoped_conductivity_over_relaxation_time_by_axis_1e18_per_ohm_m_s": {"a": {"900 K": 0.00018}, "c": {"900 K": 0.00017}}, "undoped_carriers_of_each_sign_per_cm3": {"900 K": 1500000000000000.0}, "fermi_level_above_the_conduction_band_bottom_eV": {"300 K": [-0.02, 0.07, 0.31, null], "600 K": [-0.1, 0.04, 0.29, null], "900 K": [-0.21, -0.02, 0.23, null]}, "conductivity_mass_in_electron_masses": {"300 K": [0.22, 0.23, 0.3, null], "600 K": [0.24, 0.25, 0.32, null], "900 K": [0.27, 0.28, 0.37, null]}, "seebeck_mass_in_electron_masses": {"300 K": [0.2, 0.21, 0.25, null], "600 K": [0.21, 0.22, 0.32, null], "900 K": [0.25, 0.26, 0.39, null]}, "highest_power_factor_over_relaxation_time_1e10_W_per_m_K2_s": {"300 K": 6.2, "600 K": 18, "900 K": 26}, "doping_at_that_power_factor_per_cm3": {"300 K": 4e+20, "600 K": 5e+20, "900 K": 6e+20}, "seebeck_coefficient_at_that_power_factor_microvolt_per_K": {"300 K": -49, "600 K": -79, "900 K": -100}, "with_a_coefficient_of_at_least_100_microvolt_per_K": {"highest_power_factor_over_relaxation_time_1e10_W_per_m_K2_s": {"300 K": 1.8, "600 K": 5.2}, "doping_at_that_power_factor_per_cm3": {"300 K": 8e+18, "600 K": 5e+19}, "seebeck_coefficient_at_that_power_factor_microvolt_per_K": {"300 K": -136, "600 K": -100}}, "gap_of_these_bands_eV": 1.65}, "ground_state": {"method": "r²SCAN+rVV10", "program": "dft", "energy_above_hull_meV_per_atom": 9, "magnetic_order": "none"}, "notes_on_the_results": {"notes": ["The bands have a gap of 1.65 eV, against a gap of 1.81 eV without spin–orbit coupling.", "Within 0.3 eV of their bottom, the conduction bands have minima at Γ (one valley).", "The undoped values hang on the gap, and the coefficient above all on the assumption that electrons and holes have the same relaxation time. At 900 K they hold only for a perfect crystal, since a real one's defects can outnumber so few carriers. At 900 K the coefficient can be tens of μV/K off, since the sums count no state over 18 kT from the Fermi level. At 300 and 600 K the gap is too wide for the sums to give them.", "A null Seebeck coefficient at one doping is where the Fermi level would lie over 0.5 eV beyond the gap, which wasn't calculated.", "The highest power factor is sought among the dopings of 10¹⁷ to 10²¹ per cm³ that give the coefficient the carriers' own sign, and leave the Fermi level within 0.5 eV of the gap. At 300 and 600 K it is still rising at one of those limits. At 300 and 600 K its coefficient is under 100 μV/K in size, so the carriers' own conduction of heat would leave a poor thermoelectric."], "on_the_method": {"known_error": "In our only tests with gaps over 1 eV in r²SCAN, on three oxides and TiCoSb, whose gaps reach 2.2 eV, it fell short of all 14 measured coefficients, typically by a third."}}, "run_times": {"this_property": ["r²SCAN single point, 2 runs (10 atoms): 5 s (3×3×3 k-mesh) and 22 s (5×5×5 k-mesh) on 4 vCPUs.", "r²SCAN single point with band energies (10 atoms, 3×3×3 k-mesh, bands at 42 k-points): 10 s on 16 vCPUs (Intel Xeon).", "r²SCAN single point with band energies (10 atoms, 3×3×3 k-mesh, bands at 3 k-points): 6 s on 4 vCPUs (AMD EPYC 9R45).", "r²SCAN+SOC single point with band energies, 3 runs (10 atoms, 3×3×3 k-mesh): from 19 s (bands at 18 k-points) to 30 s (bands at 31 k-points) on 16 vCPUs (AMD EPYC), summing to 70 s.", "r²SCAN+SOC single point with band energies (10 atoms, 3×3×3 k-mesh, bands at 3 k-points): 28 s on 4 vCPUs (AMD EPYC).", "BoltzTraP2, band interpolation and Boltzmann transport (10 atoms, 16 bands, 43 irreducible k-points): 6 s on 4 vCPUs (AMD EPYC).", "BoltzTraP2, band interpolation and search for valleys (10 atoms, 16 bands, 43 irreducible k-points): 5 s on 4 vCPUs (AMD EPYC).", "Together these used 26 vCPU-minutes."]}}